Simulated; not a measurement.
{"formula": "Ca5Ti2N6", "space_group": "C2/c", "property": "band gap", "method": {"name": "HSE06, without phonons or spin–orbit coupling, but for the values that name the coupling", "program": "dft", "known_error": "In our tests on 150 semiconductors to which it gave 1 to 4 eV, HSE06 missed the measured gap by 0.3 eV on average, and was up to about 1 eV too narrow in ionic ones."}, "notes": ["HSE06's band edges were sought on its k-mesh, at points where the ground state's bands lie at or near their edges, and where its own levels pointed to a narrower gap. So a place that symmetry doesn't fix is usually taken from those bands, and is only rough.", "Coordinates of k are in the reciprocal axes of the conventional cell."], "values": {"band_gap_eV": 2.79, "gap_type": "indirect, but nearly direct", "valence_top_at": "near k = (0.29, 0.01, −0.54)", "conduction_bottom_at": "Γ", "least_direct_gap_eV": 2.81, "least_direct_gap_at": "Γ", "band_gap_with_spin_orbit_eV": 2.79}, "structure": {"cell": {"a": 10.241, "b": 6.499, "c": 12.826, "beta": 103.5}, "sites": [["Ca", "4e", 0, 0.158, 0.25], ["Ca", "8f", 0.0282, 0.2439, 0.0069], ["Ca", "8f", 0.1564, 0.3526, 0.7258], ["Ti", "8f", 0.2254, 0.41, 0.4313], ["N", "8f", 0.0499, 0.4908, 0.8761], ["N", "8f", 0.1427, 0.0009, 0.6425], ["N", "8f", 0.2102, 0.1151, 0.4144]], "relaxed_in": "r²SCAN", "starting_structure": "a calculated one from the Materials Project"}, "ground_state": {"method": "r²SCAN", "program": "dft", "energy_above_hull_meV_per_atom": 71, "band_gap_eV": 2.19, "magnetic_order": "none"}, "notes_on_the_results": {"notes": ["At their nearest, the two edges' k-points lie 0.29 Å⁻¹ apart.", "Spin–orbit coupling doesn't change the gap in r²SCAN on this structure, and so is taken not to change HSE06's.", "The remaining notes are on the crystal's structure and ground state.", "Another structure of this formula, one built by analogy with a form of Ba₅Ti₂N₆, in space group P-1, lies 61 meV per atom below the crystal."]}, "run_times": {"this_property": ["HSE06 single point with band energies (26 atoms, 30 k-points, bands at 7 k-points): 58 s on 16 vCPUs (AMD EPYC).", "r²SCAN+SOC single point with band energies (26 atoms, 24 k-points, with a search for the band edges over many further k-points): 36 s on 16 vCPUs (AMD EPYC).", "Together these used 25 vCPU-minutes.", "Of these, the runs added for a study of the band edges with spin–orbit coupling (methods run: r²SCAN+SOC) used 9.6 vCPU-minutes.", "A calculation may also rest on runs that weren't added for it."]}}